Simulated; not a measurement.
{"material": "amorphous As₂₀Sb₁₁Te₆₉", "nominal_atomic_percent": {"As": 20.0, "Sb": 11.0, "Te": 69.0}, "how_its_cells_were_made": "A learned potential (a NEP) cooled 6 melts of about 100 atoms (starting temperature 1200 K) at 0.7 K/ps, under 0.3 GPa, and another, PET-MAD, annealed them. VASP, in r²SCAN+rVV10 without spin, then relaxed each glass's atoms and volume at 0 K. The melts were cooled under a load, which was chosen to bring six trial glasses near their measured densities. So fast a quench leaves more disorder than a real glass has, and the composition may really crystallise or unmix.", "cell": "Number 1 of 6. One cell's values scatter about the glass's.", "atoms_in_the_cell": {"As": 19, "Sb": 11, "Te": 67}, "structure": {"method": "A learned potential's quench, last relaxed in r²SCAN+rVV10 by our DFT code.", "cubic_cell_side_angstrom": 14.864, "positions_angstrom": {"As": [[0.73, 14.47, 5.54], [3.26, 2.21, 12.17], [5.83, 12.06, 12.53], [14.69, 12.16, 5.56], [2.0, 10.97, 5.9], [12.5, 12.03, 2.17], [14.12, 11.83, 7.97], [3.16, 14.36, 8.65], [10.76, 1.56, 14.1], [13.29, 9.57, 7.34], [11.71, 12.79, 14.8], [4.04, 4.78, 3.88], [13.09, 14.56, 2.4], [7.69, 10.49, 8.41], [4.9, 9.13, 10.64], [4.89, 11.12, 3.37], [8.51, 7.67, 0.46], [2.6, 11.67, 2.48], [10.23, 6.9, 10.57]], "Sb": [[4.75, 1.15, 1.74], [0.67, 2.48, 7.66], [14.16, 9.37, 3.32], [8.87, 3.07, 8.36], [5.25, 1.44, 5.84], [11.52, 9.87, 11.11], [9.34, 9.79, 2.88], [13.04, 2.85, 4.99], [7.53, 8.9, 4.96], [6.68, 0.77, 11.04], [12.98, 5.18, 8.54]], "Te": [[0.98, 4.5, 9.57], [3.83, 6.37, 11.31], [5.38, 11.76, 9.92], [11.24, 8.29, 4.44], [10.07, 5.81, 8.14], [5.79, 2.94, 12.59], [1.82, 11.23, 8.53], [10.06, 9.65, 7.28], [7.09, 9.69, 12.43], [0.74, 4.3, 13.9], [13.79, 6.58, 12.5], [0.57, 8.61, 6.02], [10.5, 4.03, 4.89], [2.68, 7.98, 9.08], [7.94, 13.67, 12.69], [6.57, 14.35, 3.26], [13.69, 8.43, 9.71], [14.22, 6.93, 2.0], [8.41, 5.35, 13.99], [12.39, 14.79, 4.92], [1.5, 9.53, 1.39], [12.59, 2.34, 8.21], [14.37, 2.81, 11.83], [10.01, 10.95, 14.03], [8.97, 1.9, 3.94], [11.54, 14.25, 11.26], [0.88, 14.42, 2.88], [11.19, 3.6, 0.87], [11.37, 6.63, 2.16], [2.25, 2.0, 14.57], [13.24, 0.84, 13.6], [3.76, 2.06, 8.21], [13.46, 12.07, 11.41], [11.95, 8.62, 13.59], [13.49, 5.76, 5.77], [9.48, 12.79, 9.97], [3.29, 13.78, 5.84], [2.2, 5.42, 5.64], [2.88, 10.25, 12.14], [10.13, 14.61, 1.07], [3.48, 12.8, 0.27], [5.12, 5.15, 0.21], [5.25, 8.53, 3.21], [8.19, 6.41, 2.71], [2.98, 2.35, 3.75], [11.68, 4.94, 11.61], [10.39, 12.26, 3.71], [0.61, 0.02, 9.04], [6.41, 4.44, 8.71], [6.41, 11.24, 6.22], [4.22, 6.92, 7.07], [13.56, 2.94, 2.12], [10.84, 12.32, 7.47], [0.92, 13.55, 14.34], [9.35, 2.24, 11.02], [7.09, 0.26, 7.8], [6.11, 8.91, 0.18], [6.91, 8.0, 8.72], [6.63, 12.03, 1.59], [14.48, 11.06, 13.97], [2.8, 5.68, 1.63], [6.51, 3.36, 1.96], [2.37, 7.74, 13.21], [3.79, 14.56, 11.64], [7.81, 6.47, 11.52], [9.31, 0.07, 6.07], [6.44, 4.19, 5.94]]}}, "density": {"method": "The volume that VASP's r²SCAN+rVV10 gave after the learned potential's quench.", "known_error": "It was about 4% under the measured density in 32 chalcogenide glasses and films.", "g_per_cm3": 5.72}, "thermal_conductivity": {"method": "Calculated by the harmonic theory of Allen and Feldman, in r²SCAN+rVV10 without spin, by our plane-wave PAW DFT code. That relaxed the cell's atoms again at its volume, to 0.003 eV/Å, and found its force constants by perturbation theory, at 300 eV and Γ. They were interpolated to 4×4×4 wavevectors. The long-ranged forces of the Born charges are left out in this cell, where the filled and empty levels at that k-point, which may be a defect's, lie within 0.5 eV, and the levels there are smeared by 0.05 eV. A mode's diffusivity sums its couplings to the others by the heat flux, and we gave that sum's delta function a Gaussian's standard deviation of 0.28 meV, which is four spacings of the lower half of the modes. The modes have Bose–Einstein statistics, and the structure is frozen at every temperature. Anharmonicity, the long free paths of sound waves, any electrons' heat and a film's interfaces are left out.", "known_error": "It usually reads low, and it failed its check on changes. For about 35 chalcogenide glasses and films at room temperature, it gave a median of about 0.75 of the measured value, and 0.6 to 1.15 for eight in ten. Most bulk selenides read about 0.7, as did Ge₂Sb₂Te₅, the best-measured film, while one laboratory's films and two Te-rich glasses mostly read high. It followed the changes among bulk Ge–Ga–Se glasses, but among like tellurides it did worse than assuming none. Other temperatures are unchecked, and many such glasses soften or crystallise below 600 K.", "cautions": ["Some of these results are doubtful; see the notes after them."], "at_300_k_w_per_m_k": 0.147, "along_x_y_and_z_at_300_k_w_per_m_k": [0.148, 0.153, 0.14], "by_temperature_w_per_m_k": {"100 K": 0.139, "150 K": 0.144, "200 K": 0.146, "250 K": 0.147, "300 K": 0.147, "400 K": 0.148, "500 K": 0.148, "600 K": 0.148}, "notes_on_the_results": {"cautions": ["In this cell, some interpolated modes away from Γ are imaginary, and are left out."]}}, "run_times": ["r²SCAN+rVV10 relaxation, perturbation theory and Allen–Feldman sums in our DFT code (97 atoms): 1,034 s on 16 vCPUs (AMD EPYC)."]}